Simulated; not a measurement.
{"formula": "Zn0.25Mg0.75Al2O4", "space_group": "Fd-3m", "property": "random alloy", "of": {"alloy": "Zn1-xMgxAl2O4", "x": 0.75}, "method": {"name": "r²SCAN on a special quasirandom cell of 112 atoms, at 0 K and without the entropy of mixing; the gap is HSE06's without spin–orbit coupling, self-consistent on one k-point, plus what a dense mesh adds in the end members, and with degenerate band edges averaged", "program": "The DFT code, and icet 4.0 for the arrangement"}, "notes": ["In our tests two codes' mixing energies differed by up to 1.3 meV per atom, which here would be 0.05 eV in the interaction parameter.", "The cell holds only 4 Zn atoms, so it is a rough stand-in for a random alloy, above all for the bowing.", "The distances are means over each shared site's 4 nearest atoms.", "The formation energy is relative to hcp Mg, hcp Zn, fcc Al and O₂ molecules.", "Our list of phases has no other structure of this formula, so none was compared.", "Coordinates of k are in the reciprocal axes of the conventional cell."], "caution": "Some of these results are doubtful; see the notes after them.", "structure": {"origin_choice": 2, "cell": {"a": 8.083}, "sites": [[{"Zn": 0.25, "Mg": 0.75}, "8a", 0.125, 0.125, 0.125], ["Al", "16d", 0.5, 0.5, 0.5], ["O", "32e", 0.2637, 0.2637, 0.2637]], "relaxed_in": "r²SCAN", "starting_structure": "one between the relaxed ZnAl2O4 and MgAl2O4, both begun in the structure of ZnAl2O4, which is a measured one from the Crystallography Open Database"}, "values": {"band_gap_eV": 6.76, "band_gap_with_spin_orbit_eV": 6.76, "gap_type": null, "valence_top_at": "near k = (0.24, 0.24, 0.05)", "conduction_bottom_at": "Γ", "least_direct_gap_eV": 6.8, "bowing_at_this_x_eV": 0.65, "end_members_gaps_in_this_structure_eV": {"ZnAl2O4": 5.99, "MgAl2O4": 7.18}, "mixing_energy_meV_per_atom": -0.6, "interaction_parameter_eV_per_shared_site": -0.021, "formation_energy_eV_per_atom": -3.165, "density_g_per_cm3": 3.84, "volume_Å3_per_atom": 9.43, "volume_above_vegards_law_percent": 0.0, "mean_nearest_neighbour_distances_Å": {"Zn–O": 1.95, "Mg–O": 1.94}}, "ground_state": {"method": "r²SCAN", "program": "dft", "energy_above_hull_meV_per_atom": 0}, "notes_on_the_results": {"notes": ["The direct and indirect gaps are too close to tell which is the smaller.", "The structure is the supercell's average, in ZnAl2O4's symmetry, and the atoms lie up to 0.01 Å from its sites. A learned potential took the relaxation's first steps, and DFT finished it."], "on_the_method": {"known_error": "In our tests on 19 crystals other than halides to which it gave over 6 eV, HSE06 missed the measured gap, mostly an edge of absorption, by 0.65 eV on average, and was usually too narrow."}}, "run_times": {"this_property": ["r²SCAN single point, 6 runs (14 atoms): from 4 s (4×4×4 k-mesh, spin-polarised) to 17 s (4×4×4 k-mesh) on 4 vCPUs, summing to 48 s.", "r²SCAN relaxation, 2 runs (14 atoms, 4×4×4 k-mesh, 5 steps): 6 to 11 s each on 4 vCPUs.", "r²SCAN relaxation (112 atoms, 2×2×2 k-mesh, 4 steps): 58 s on 16 vCPUs (AMD EPYC).", "r²SCAN single point with band energies, 6 runs (14 atoms): from 4 s (4×4×4 k-mesh, bands at 32 k-points) to 15 s (2×2×2 k-mesh, bands at 2 k-points) on 4 vCPUs, summing to 44 s.", "r²SCAN single point with band energies (112 atoms, 1 k-point, bands at 13 k-points): 47 s on 16 vCPUs (AMD EPYC).", "The learned potential PET-MAD, first guess at the structure, which DFT may not use (14 atoms): 21 s on 4 vCPUs (AMD EPYC).", "The learned potential PET-MAD, relaxations of the shaken end members, with the choice of their supercell (112 atoms): 92 s on 4 vCPUs (AMD EPYC).", "HSE06 single point with band energies, 4 runs (14 atoms, bands at 2 k-points): from 10 s to 19 s (both of those: 4×4×4 k-mesh) on 16 vCPUs (AMD EPYC), summing to 55 s.", "icet and the learned potential PET-MAD, search for a special quasirandom structure, and its relaxation to start DFT from (112 atoms): 56 s on 4 vCPUs (AMD EPYC).", "r²SCAN+SOC single point with band energies, 2 runs (14 atoms, 2×2×2 k-mesh, bands at 2 k-points): 8 to 29 s each on 4 vCPUs (AMD EPYC).", "HSE06 single point with unfolded bands (112 atoms, 1 k-point, bands at 2 k-points): 6.8 min on 16 vCPUs (AMD EPYC).", "Together these used 2.9 vCPU-hours.", "Its runs, timed or not, include those on its pure end members."]}}